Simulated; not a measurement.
{"step": "(Cp)* → CHCHCHCHCH*", "abbreviations": {"Cp": "cyclopentadienyl, C5H5"}, "face": "W(110)", "about": "Part of a network of reactions for the thermal atomic layer deposition of W on itself. The slab was cut from the crystal at rev-vdW-DF2's lattice (a = 3.172 Å), and is 6.7 Å thick, with its lowest 50% of atoms held. In rev-vdW-DF2's tests of this slab with Cl, CO and an adatom, a finer k-mesh than the energies' moved an energy of adsorption by up to 0.04 eV (2.1%), a wider cell (where the site was the same) by 0.010 eV (0.5%), and more held layers by 0.02 eV (0.8%), where the percentages are of those energies' mean size.", "method": "Plane-wave PAW DFT in our DFT code. rev-vdW-DF2 made the structures and vibrations, from starts that learned potentials proposed, and r²SCAN+rVV10, optB88-vdW and RPBE are single points on those structures. optB88-vdW is close kin to rev-vdW-DF2, so their agreement shows little, and RPBE has no dispersion, so it binds large fragments too weakly. A star marks what is adsorbed. Each fragment is alone in its cell on a clean face, where a film that grows is crowded and rough. Energies are electronic, with no zero-point energy unless they say so. The slab is W64, with its lowest 32 atoms held, in a cell of 1.14 nm² by 22.5 Å, with a dipole correction. Its k-mesh is 3×3 for structures and 3×3 for energies, which are extrapolated from a Gaussian smearing of 0.2 eV. Each energy had a search for lower electronic states. rev-vdW-DF2's also tested for a magnet, and the other methods have spin only where it found one. Wavenumbers are with the slab held still, so by the reduced mass the stretch of a bond to one of its atoms is too low, by up to about half where that atom is much the lighter. Reactants and products are each at their lowest found, and apart, from runs that aren't among those timed here. Atoms count as bonded within 1.22 times the sum of their covalent radii plus 0.1 Å, and hollows of different stacking aren't told apart.", "search": "The learned potential PET-MAD began 18 scans and 40 guesses with the bonds half made, and refined the lowest, which it also tried at 24 other places. Another learned potential climbed from 32 copies of the lowest tops. DFT tried 4 of the lowest paths, and a lower one may exist. Moves between sites and conformers are taken to be faster than the step. One calculator jumped between all these structures, which is the likely cause of any warning on its trajectory's energy.", "known_errors": ["Against 15 barriers of small molecules on Ru, Rh, Ir and NiAl, derived from measurements (three are those of functionals that match molecular beams, one of them RPBE), the mean absolute error was 0.41 eV (46% of the mean size) in rev-vdW-DF2, 0.50 (55%) in r²SCAN+rVV10, 0.35 (39%) in optB88-vdW and 0.16 (18%) in RPBE. On average rev-vdW-DF2 put the 7 from the gas 0.56 eV (77%) too low, the 5 splittings on the surface 0.29 eV (31%) too low and the 3 recombinations 0.28 eV (22%) too high. In rev-vdW-DF2, 29 differences between them of over 0.2 eV (0.87 on average) were 58% off, and 86% had the right sign. So rev-vdW-DF2 missed our pass mark (0.2 eV and 25%, with differences under 50% off and 85% right in sign). RPBE met it. Trends between faces are barely tested. No measured case had a halogen, a precursor or a large ligand, or was on Mo or a silicide.", "A random 162 steps were searched again on PET-MAD alone, about three times as hard and from another seed. In rev-vdW-DF2 its top was over 0.1 eV lower (about 14% of a typical barrier) in 24, and that much higher in 11. Only 10 of the lower ones were converged saddles that lead to the products, and those were at most 0.5 eV lower.", "As a test of the program alone, VASP made r²SCAN+rVV10 single points on the same structures for 1099 steps of smaller fragments without spin. Its barriers differed from our DFT code's by a mean 0.004 eV (0.6% of their mean size), and by at most 0.03."], "outcome": "The top is a saddle that was converged on DFT's forces, with a negative curvature along its mode. DFT relaxations from its two sides gave the structures before and after it. Those could stop at 0.05 eV/Å, so either may be a shelf and no true minimum.", "top_above_the_reactants_eV": {"rev-vdW-DF2": 0.48, "r²SCAN+rVV10": 0.47, "optB88-vdW": 0.5, "RPBE": 0.5, "range": "0.03 eV, 6% of their mean size (0.03 eV without RPBE)"}, "reaction_energy_eV": {"rev-vdW-DF2": -0.74, "r²SCAN+rVV10": -0.9, "optB88-vdW": -0.66, "RPBE": -0.61, "range": "0.29 eV, 40% of their mean size (0.24 eV without RPBE)", "signs": "agree"}, "rates": {"about": "By transition-state theory, at kT/h over the highest in free energy of the top and the two sides, with no tunnelling, diffusion or count of equivalent paths. Where two fragments meet, a constant is per site, and is to be multiplied by both coverages. The adsorbate's atoms vibrate harmonically on a rigid slab, with imaginary modes and those under 50 cm⁻¹ raised to that, which understates the entropy of what is loosely bound.", "°C": [200, 300, 400], "forward": {"rev-vdW-DF2_zero_point_change_to_the_top_eV": -0.07, "rev-vdW-DF2_prefactor_over_the_top_at_300_°C_per_s": "4.1e+12", "log10_rate_constant_per_s": {"rev-vdW-DF2": [8.3, 9.1, 9.6], "r²SCAN+rVV10": [8.3, 9.1, 9.7], "optB88-vdW": [8.0, 8.9, 9.5], "RPBE": [8.0, 8.8, 9.4], "range": [0.3, 0.3, 0.3], "range_without_RPBE": [0.3, 0.2, 0.2]}}, "backward": {"rev-vdW-DF2_zero_point_change_to_the_top_eV": 0.04, "rev-vdW-DF2_prefactor_over_the_top_at_300_°C_per_s": "1.1e+13", "log10_rate_constant_per_s": {"rev-vdW-DF2": [-0.4, 2.0, 3.7], "r²SCAN+rVV10": [-2.0, 0.7, 2.5], "optB88-vdW": [0.3, 2.5, 4.1], "RPBE": [0.8, 2.9, 4.5], "range": [2.8, 2.2, 2.0], "range_without_RPBE": [2.3, 1.8, 1.6]}}}, "in_rev-vdW-DF2": {"apart": {"(Cp)*": "C to 1 W; C to 2 W (×4)", "CHCHCHCHCH*": "C to 3 W (×2); C to 2 W; H to 1 W (×2); C to 1 W (×2)"}, "along_the_path": {"before": {"eV_against_the_top_on_the_structures_mesh": -0.39, "parting_C1–C3_Å": 1.51, "bonded": "C to 2 W (×4); C to 1 W"}, "top": {"eV_against_the_top_on_the_structures_mesh": 0.0, "parting_C1–C3_Å": 1.98, "bonded": "C to 2 W (×4); C to 1 W"}, "after": {"eV_against_the_top_on_the_structures_mesh": -0.86, "parting_C1–C3_Å": 2.91, "bonded": "C to 2 W (×3); C to 3 W; H to 1 W; C to 1 W"}}, "at_the_top": {"bonds_to_the_slab_Å": {"C1–W(s)": [2.2, 2.35], "C3–W(s)": [2.18, 2.44], "C5–W(s)": [2.17], "C7–W(s)": [2.26, 2.49], "C9–W(s)": [2.36, 2.43]}, "own_bonds_Å": {"C3–C5": 1.45, "C5–C7": 1.47, "C1–C9": 1.46, "C7–C9": 1.54}, "bader_charge_e": -1.47, "bader_charges_e": {"C1": -0.43, "C3": -0.45, "C5": -0.22, "C7": -0.3, "C9": -0.3}, "work_function_eV": {"clean": 5.02, "with_it": 4.32}, "d_band_centre_of_the_bonded_atoms_when_clean_eV": 0.0, "largest_move_of_a_slab_atom_Å": 0.19, "wavenumbers_cm-1": "409i 153 173 196 336 421 458 542 546 562 666 729 748 790 850 884 924 949 1021 1043 1095 1127 1191 1252 1267 2863 3007 3019 3027 3070", "structure_Å": "C1 0.00 0.00 1.85; H2 -0.05 0.75 2.64; C3 1.86 -0.69 1.79; H4 2.60 -0.09 2.37; C5 1.64 -2.03 2.29; H6 2.18 -2.43 3.14; C7 0.25 -2.46 2.01; H8 -0.09 -3.34 2.57; C9 -0.72 -1.26 2.01; H10 -1.48 -1.34 2.80; W(s) -1.63 0.04 0.17; W(s) 1.07 0.14 -0.07; W(s) 1.94 -2.53 0.19; W(s) -0.80 -2.51 0.01"}}, "run_times": ["a search for a fragment's poses with the learned potential PET-MAD (74 atoms): 414 s on 16 vCPUs (Intel Xeon).", "a search for a step's saddles with the learned potential PET-MAD (74 atoms): 342 s on 16 vCPUs (Intel Xeon).", "rev-vdW-DF2 search for a saddle and its ends in our DFT code, with the learned potential PET-MAD choosing the steps, 2 runs (74 atoms): 626 to 1,527 s each on 16 vCPUs (AMD EPYC, Intel Xeon).", "rev-vdW-DF2 relaxation of a slab in our DFT code (64 atoms): 78 s on 16 vCPUs (Intel Xeon).", "rev-vdW-DF2 single point on a slab in our DFT code, with a search for lower electronic states, 3 runs (64 to 74 atoms): 35 to 383 s each on 16 vCPUs (AMD EPYC, Intel Xeon).", "r²SCAN+rVV10 single point on a slab in our DFT code, with a search for lower electronic states, 2 runs (64 to 74 atoms): 196 to 198 s each on 16 vCPUs (Intel Xeon).", "optB88-vdW single point on a slab in our DFT code, with a search for lower electronic states, 2 runs (64 to 74 atoms): 49 to 75 s each on 16 vCPUs (AMD EPYC).", "RPBE single point on a slab in our DFT code, with a search for lower electronic states, 2 runs (64 to 74 atoms): 36 to 42 s each on 16 vCPUs (AMD EPYC).", "searches for saddles and their ends with a learned potential, and not DFT (74 atoms): 13 s on one shared H100.", "rev-vdW-DF2 force constants of an adsorbate by finite differences in our DFT code, 2 runs (74 atoms): 1,231 to 1,860 s each on 16 vCPUs (Intel Xeon)."]}